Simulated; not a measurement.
{"formula": "Y5Sb4S", "space_group": "I4/m", "property": "electric field gradients and quadrupole couplings", "method": {"name": "r²SCAN+rVV10", "program": "dft", "known_error": "In our tests on 74 crystals, 83 quadrupole couplings of various elements lay typically 10% from the measured ones, and within 25% four times in five, though small ones can be far off."}, "notes": ["The gradients are for atoms at rest. Vzz is the tensor's principal value of largest size. A coupling is the size of eQVzz/h, for the isotope's tabulated quadrupole moment Q (Stone, IAEA, INDC(NDS)-0833, 2021). A site's number counts its element's sites in the structure's order.", "Spin–orbit coupling is left out, which can move the gradients at and beside Sb. In our tests it moved some heavy elements' by next to nothing, and Bi's in Bi₂Se₃ by over half."], "caution": "Some of these results are doubtful; see the notes after them.", "structure": {"cell": {"a": 9.569, "c": 6.084}, "sites": [["Y", "2a", 0, 0, 0], ["Y", "8h", 0.2115, 0.4015, 0], ["Sb", "8h", 0.0954, 0.6989, 0], ["S", "2b", 0, 0, 0.5]], "relaxed_in": "r²SCAN+rVV10", "starting_structure": "a calculated one from the Alexandria database"}, "values": {"sites": {"Y1": {"Vzz_1e21_V_per_m2": 8.99, "asymmetry": 0.0}, "Y2": {"Vzz_1e21_V_per_m2": 3.2, "asymmetry": 0.04}, "Sb": {"Vzz_1e21_V_per_m2": -0.71, "asymmetry": 0.09, "Vzz_axis": "at right angles to c", "isotope": "121Sb", "quadrupole_coupling_size_MHz": 9.27, "highest_NQR_line_MHz": 2.78}, "S": {"Vzz_1e21_V_per_m2": 0.84, "asymmetry": 0.0, "isotope": "33S", "quadrupole_coupling_size_MHz": 1.41, "highest_NQR_line_MHz": 0.707}}}, "ground_state": {"method": "r²SCAN+rVV10", "program": "dft", "energy_above_hull_meV_per_atom": 23, "magnetic_order": "none"}, "notes_on_the_results": {"notes": ["At Sb, a coarser mesh of k-points changes the gradient by 15%.", "Among the atoms of Sb, Vzz lies along 2 different directions.", "By Löwdin's projections, Sb's p orbital along the axis of Vzz holds 1.34 electrons, and the two across it 1.33 each on average. These counts move charge from anions to cations, so they compare only between sites with like neighbours, and to about 0.03 electron. In our tests an imbalance of under 0.2 electron followed the gradient poorly.", "At Y1, Y2 and S, a coarser mesh of k-points may change the gradient by up to a quarter, or by 0.04 × 10²¹ V/m² where it is small."]}, "run_times": {"this_property": ["r²SCAN+rVV10 single point with electric field gradients, 2 runs (10 atoms): 16 s (768 k-points) and 21 s (1,440 k-points) on 16 vCPUs (AMD EPYC).", "r²SCAN+rVV10 single point (10 atoms, 320 k-points): 11 s on 16 vCPUs (AMD EPYC).", "Together these used 13 vCPU-minutes."]}}